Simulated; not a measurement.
{"formula": "Ag2Rh2TiS6", "space_group": "C2/m", "property": "a calculation that gave no result", "of": {"calculation": "the study of a defect", "settings": {"put": "vacancy", "on": "S", "light": true}}, "method": {"name": "the study of a defect, for the crystal as relaxed in r²SCAN", "program": "VASP 6.6.1"}, "notes": ["The remaining notes are on the crystal's structure and ground state.", "r²SCAN puts Cu's and Ag's filled d levels too high, so such a compound's gap is typically 0.6 to 1.1 eV too narrow, and can close."], "structure": {"cell": {"a": 6.033, "b": 10.196, "c": 7.535, "beta": 117.27}, "sites": [["Ag", "4g", 0, 0.3223, 0], ["Rh", "4h", 0, 0.3323, 0.5], ["Ti", "2c", 0, 0, 0.5], ["S", "4i", 0.4509, 0, 0.7073], ["S", "8j", 0.0588, 0.1723, 0.2987]], "relaxed_in": "r²SCAN", "starting_structure": "a calculated one from the Alexandria database"}, "ground_state": {"method": "r²SCAN", "program": "our DFT code", "energy_above_hull_meV_per_atom": 64, "magnetic_order": "none"}, "notes_on_the_results": {"notes": ["The perfect supercell's relaxation ran out of time or didn't settle."]}, "run_times": {"this_calculation": ["Our DFT code, r²SCAN single point (11 atoms, 48 k-points): 5 s on 4 vCPUs (AMD EPYC).", "Our DFT code, HSE06 single point with band energies (11 atoms, 84 k-points, bands at 9 k-points): 2.8 min on 16 vCPUs (Intel Xeon).", "Our DFT code, r²SCAN single point with band energies (11 atoms, 100 k-points, bands at 4 k-points): 14 s on 4 vCPUs (Intel Xeon)."]}}